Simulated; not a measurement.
{"formula": "Se2O2F2", "space_group": "C2", "property": "Pockels effect", "method": {"name": "r²SCAN perturbation theory for χ⁽²⁾, the Raman tensors and the Born charges, and r²SCAN+rVV10 finite displacements for the vibrations at Γ, in a clamped cell at 0 K and at low optical frequency", "program": "The DFT code, with our own scripts for combining those by Veithen, Gonze and Ghosez's formula", "known_error": "In our tests on ten bulk crystals with gaps over 1.5 eV in r²SCAN, a main entry was typically 16% from the measured one and 0.6 to 1.3 times it, but three or four times off against films of AlN and GaN, and other entries were rougher."}, "notes": ["r is in Voigt's notation, with x along a, y along b and z normal to both. Symmetry gives the entries that aren't listed, and all change sign in the inverted crystal.", "Each largest value is over all polarisations of the light and directions of the field. The field's sense, which isn't given, is the one that makes r positive, and its parts' signs follow that.", "A field E changes the refractive index n by −n³rE/2.", "The electrons' and the ions' parts are given for the six largest entries only.", "The remaining notes are on the crystal's structure and ground state.", "The gap in r²SCAN+rVV10 is typically 20 to 30% too narrow, by our tests."], "values": {"largest_r_pm_per_V": 21.2, "largest_n3r_pm_per_V": 223, "largest_n3r_over_the_permittivity_along_the_field_pm_per_V": 20.2, "of_the_largest_r": {"light_polarised": "at θ = 81° from z and φ = 145° from x", "field": "at θ = 80° from z and φ = 119° from x", "electrons_part_pm_per_V": 5.47, "ions_part_pm_per_V": 15.7, "clamped_permittivity_along_the_field": 11.1, "vibrations_that_give_most": [{"frequency_cm-1": 124, "part_pm_per_V": 7.93, "kinetic_energy": "71% on Se and 23% on F"}, {"frequency_cm-1": 79, "part_pm_per_V": 1.98, "kinetic_energy": "60% on F and 33% on O"}, {"frequency_cm-1": 793, "part_pm_per_V": 1.78, "kinetic_energy": "83% on O and 17% on Se"}]}, "of_the_largest_n3r": {"light_polarised": "at θ = 86° from z and φ = 180° from x", "field": "along b", "refractive_index": 2.254, "r_pm_per_V": 19.5, "electrons_part_pm_per_V": 3.52, "ions_part_pm_per_V": 16.0, "vibrations_that_give_most": [{"frequency_cm-1": 124, "part_pm_per_V": 11.3, "kinetic_energy": "71% on Se and 23% on F"}, {"frequency_cm-1": 79, "part_pm_per_V": 2.37, "kinetic_energy": "60% on F and 33% on O"}]}, "of_the_largest_n3r_over_the_permittivity": {"light_polarised": "at θ = 86° from z and φ = 174° from x", "field": "at θ = 60° from z and φ = 87° from x", "refractive_index": 2.248, "r_pm_per_V": 17.1, "electrons_part_pm_per_V": 3.08, "ions_part_pm_per_V": 14.0, "clamped_permittivity_along_the_field": 9.6, "vibrations_that_give_most": [{"frequency_cm-1": 124, "part_pm_per_V": 9.7, "kinetic_energy": "71% on Se and 23% on F"}, {"frequency_cm-1": 79, "part_pm_per_V": 2.04, "kinetic_energy": "60% on F and 33% on O"}]}, "r_pm_per_V": {"r12": 19.0, "r22": 14.5, "r61": 10.7, "r32": -5.69, "r52": -4.75, "r63": -3.93, "r41": -2.49, "r43": 1.01}, "electrons_parts_pm_per_V": {"r12": 3.39, "r22": 3.31, "r61": 4.79, "r32": -0.22, "r52": -1.17, "r63": -0.87}, "ions_parts_pm_per_V": {"r12": 15.6, "r22": 11.2, "r61": 5.91, "r32": -5.46, "r52": -3.57, "r63": -3.07}, "refractive_indices_for_light_polarised": {"at θ = 8° from z and φ = 180° from x": 1.838, "along b": 1.893, "at θ = 82° from z and φ = 0° from x": 2.28}}, "structure": {"cell": {"a": 7.662, "b": 4.371, "c": 6.544, "beta": 121.02}, "sites": [["Se", "4c", 0.1921, 0, 0.1719], ["O", "4c", 0.2331, 0.3478, 0.1058], ["F", "4c", 0.1096, 0.1377, 0.3673]], "relaxed_in": "r²SCAN+rVV10", "starting_structure": "a calculated one from the Alexandria database"}, "ground_state": {"method": "r²SCAN+rVV10", "program": "dft", "energy_above_hull_meV_per_atom": 122, "magnetic_order": "none"}, "notes_on_the_results": {"notes": ["The electrons' response keeps r²SCAN's own gap, which is about 1.7 eV on its k-mesh, though a mesh can miss the band edges. The cell is clamped, as above its acoustic resonances, so the part that a piezoelectric strain adds is left out."]}, "run_times": {"this_property": ["r²SCAN DFPT Raman tensors and χ⁽²⁾ with their ground state (6 atoms, 144 k-points, 320-point k-mesh for the density and further k-points of its own for the field's response): 1.8 min on 16 vCPUs (Intel Xeon).", "r²SCAN+rVV10 finite-difference Γ-point phonons with their ground state (6 atoms, 144 k-points): 58 s on 16 vCPUs (Intel Xeon).", "r²SCAN DFPT permittivity and Born charges with their ground state (6 atoms, 144 k-points, further k-points of its own for the field's response): 26 s on 16 vCPUs (Intel Xeon).", "Together these used 51 vCPU-minutes."]}}